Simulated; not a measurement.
{"formula": "ZnIn2S4", "space_group": "P6_3mc", "property": "dielectric response", "method": {"name": "r²SCAN perturbation theory for the field, and r²SCAN+rVV10 finite displacements for the vibrations, at 0 K", "program": "dft", "known_error": "In our tests against measurements, in r²SCAN, electronic permittivities of main-group and closed-shell compounds were typically 4% too high (65 crystals), and static ones under 20 were 4% off (85, mostly measured at room temperature)."}, "notes": ["In our tests on crystals that have gaps under 1.5 eV and no Pb or Bi, the electronic permittivity was up to 40% off.", "The indices and the reflectance, at normal incidence, hold well below the gap and above the vibrations, and the polarisability is by Clausius and Mossotti's relation. A single permittivity is a mean over directions, and the single index and the reflectance follow from the mean electronic permittivity. The principal indices are listed lowest first, and the birefringence is their spread.", "Tensors have x along a and y in the plane of a and b, and a Born tensor is that of the atom at its site's listed position, with a row for each direction of the field. An element's sites are numbered in the structure's order.", "The listed frequencies are harmonic, at Γ and transverse, with each degenerate set given once. Stability away from Γ wasn't calculated.", "The static permittivity is for a cell that keeps its shape, so it leaves out any part from a piezoelectric strain.", "The remaining notes are on the crystal's structure and ground state.", "A real form can lie above another if it is made at high pressure or temperature. DFT can also misrank two forms, as r²SCAN puts rutile above anatase, and hcp Co above bcc."], "caution": "Some of these results are doubtful; see the notes after them.", "values": {"static_permittivity": 11.9, "electronic_permittivity": 6.8, "ionic_permittivity": 5.06, "refractive_index": 2.61, "principal_refractive_indices": [2.574, 2.574, 2.675], "birefringence": 0.102, "reflectance_below_the_gap": 0.199, "electronic_polarisability_Å3_per_formula_unit": 25.0, "static_permittivity_tensor": [[11.8, 0, 0], [0, 11.8, 0], [0, 0, 12.0]], "electronic_permittivity_tensor": [[6.62, 0, 0], [0, 6.62, 0], [0, 0, 7.16]], "born_charges_e": [{"site": "Zn", "mean": 2.11, "tensor": [[2.09, 0, 0], [0, 2.09, 0], [0, 0, 2.14]]}, {"site": "In1", "mean": 3.33, "tensor": [[3.9, 0, 0], [0, 3.9, 0], [0, 0, 2.19]]}, {"site": "In2", "mean": 2.78, "tensor": [[2.78, 0, 0], [0, 2.78, 0], [0, 0, 2.79]]}, {"site": "S1", "mean": -2.09, "tensor": [[-2.27, 0, 0], [0, -2.27, 0], [0, 0, -1.74]]}, {"site": "S2", "mean": -1.67, "tensor": [[-2.22, 0, 0], [0, -2.22, 0], [0, 0, -0.57]]}, {"site": "S3", "mean": -2.22, "tensor": [[-1.97, 0, 0], [0, -1.97, 0], [0, 0, -2.71]]}, {"site": "S4", "mean": -2.24, "tensor": [[-2.3, 0, 0], [0, -2.3, 0], [0, 0, -2.1]]}], "infrared_active_frequencies_cm-1": [32, 45, 96, 136, 155, 165, 234, 269, 290, 297, 314, 372], "permittivity_that_each_adds": [0.05, 0.1, 0.0, 0.03, 1.13, 1.31, 1.22, 0.0, 0.53, 0.16, 0.41, 0.12], "other_optical_frequencies_cm-1": [19, 24, 42, 46, 79, 141, 155, 199, 234, 269, 290, 307, 314, 384], "highest_polar_longitudinal_frequency_cm-1": 384}, "measured": ["Measured on ZnIn2S4 (phase not stated): electronic permittivity 6 (in the basal plane, 300 K, uniaxial (non-spinel) modification, infrared).", "Measured on ZnIn2S4 (layered): electronic permittivity 6 (in the basal plane, 300 K, infrared).", "Measured on ZnIn2S4 (R3m): refractive index 2.5 (single crystal, at 480 nm, interference fringes at 10 micrometre wavelength)."], "structure": {"cell": {"a": 3.875, "c": 24.458}, "sites": [["Zn", "2a", 0, 0, 0], ["In", "2b", "1/3", "2/3", 0.1562], ["In", "2b", "1/3", "2/3", 0.8187], ["S", "2a", 0, 0, 0.1051], ["S", "2a", 0, 0, 0.3619], ["S", "2b", "1/3", "2/3", 0.7189], ["S", "2b", "1/3", "2/3", 0.9791]], "relaxed_in": "r²SCAN+rVV10", "starting_structure": "a measured one from the Crystallography Open Database"}, "ground_state": {"method": "r²SCAN+rVV10", "program": "dft", "energy_above_hull_meV_per_atom": 79, "magnetic_order": "none"}, "notes_on_the_results": {"notes": ["The least direct gap is only 0.54 eV in r²SCAN+rVV10, whose gaps are usually too narrow, so the electronic permittivity and the figures that grow with it may be too large. In our tests r²SCAN's ε∞ was 7% above measurement in GaAs, but 29% in Cu₂O, whose band edge has d states.", "Of the 5.06 that the ions add to the mean permittivity, 1.31 comes from the vibration at 165 cm⁻¹ (kinetic energy 74% S and 23% Zn), 1.22 from that at 234 cm⁻¹ (78% S and 21% In) and 1.13 from that at 155 cm⁻¹ (91% S). The polar vibrations' mean frequency, weighted by what each adds and taken over inverse squares, is 166 cm⁻¹. That leaves out those under 45 cm⁻¹, which together add only 0.05.", "The lowest optical vibration's kinetic energy is 55% In, 32% S and 14% Zn, and the highest one's 87% S and 13% In.", "The lowest frequency is too near zero to tell whether the crystal would distort, since for such a vibration a real one under 20 cm⁻¹ can't be told from an imaginary one.", "The remaining notes are on the crystal's structure and ground state.", "The crystal's relaxation moved far from the starting structure.", "The crystal lies 79 meV per atom above another structure of this formula, one from the Materials Project in space group Fd-3m.", "At its size, the gap in r²SCAN+rVV10 is typically 20 to 40% too narrow, by our tests, and can be under half the real one."]}, "run_times": {"this_property": ["r²SCAN+rVV10 finite-difference Γ-point phonons with their ground state (14 atoms, 200 k-points): 65 s on 16 vCPUs (AMD EPYC).", "r²SCAN DFPT permittivity and Born charges with their ground state (14 atoms, 200 k-points, further k-points of its own for the field's response): 91 s on 16 vCPUs (Intel Xeon).", "Together these used 42 vCPU-minutes."]}}